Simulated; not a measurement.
{"formula": "RbLiHfS3", "space_group": "Cmcm", "property": "point defect", "of": {"defect": "Li on Rb's site"}, "method": {"name": "r²SCAN supercell at one k-point, searched from several starting structures in PBEsol, corrected for its size, and set against HSE06's band edges", "program": "VASP 6.6.1, with our DFT code for the band edges and the permittivity, and pydefect 0.10.1 for the correction", "known_error": "This sort of defect wasn't checked systematically, but donors' levels deeper than 0.1 eV were 0.4 eV from measured ones on average, and anion vacancies' 0.6 eV, and localised holes were up to 0.8 eV too deep; formation energies were 0.5 eV off for Schottky and Frenkel pairs, nearly all in halides, and a like calculation of neutral oxygen vacancies was 0.8 eV off."}, "notes": ["Charges from +2 to −2 were calculated, in a supercell of 60 atoms whose images lie 10.0 Å apart. There, at one mean-value k-point, away from Γ, VASP relaxed 18 defect structures with PBEsol, and then, with r²SCAN, the best at each charge that the defect held. A relaxation stops, often at its first step in the second functional, once it is predicted to gain under 4 meV more in the first or 8 meV in the second, and that gain is counted. One that runs out of steps may have up to 50 meV left. The size correction (after Kumagai and Oba) uses a static permittivity of 7 to 42 by axis.", "An electron that might trap itself beside it wasn't sought. Only the nearest neighbours are listed, so longer bonds may be left out. HSE06 often makes so wide a gap too narrow, by a few tenths of an eV or, in the widest, by over 2 eV, so levels may lie further from one edge or both than is given, and one just inside the true gap may be missed. The edges' error also passes into the formation energies of charged states, and of those with a shallow or localised carrier.", "The remaining notes are on the crystal's structure and ground state.", "The gap in r²SCAN is typically 20 to 30% too narrow, by our tests."], "caution": "Some of these results are doubtful; see the notes after them.", "structure": {"cell": {"a": 3.789, "b": 14.504, "c": 9.967}, "sites": [["Rb", "4c", 0, 0.2624, 0.25], ["Li", "4c", 0, 0.5432, 0.25], ["Hf", "4a", 0, 0, 0], ["S", "4c", 0, 0.9517, 0.25], ["S", "8f", 0, 0.3837, 0.5433]], "relaxed_in": "r²SCAN", "starting_structure": "a calculated one, made by putting other elements into a structure from the Materials Project or the Crystallography Open Database and relaxing it with the learned potential PET-OMat"}, "values": {"host_band_gap_eV": 2.51, "stable_charges": [1, 0], "transition_levels": [{"charges": "+1/0", "above_valence_band_eV": 0.2, "below_conduction_band_eV": 2.31, "kind": "hole localised at the defect"}], "formation_energy_with_fermi_level_at_valence_band_top_eV": {"+2": 0.78, "+1": 0.55, "0": 0.75}, "formation_energy_with_fermi_level_in_mid_gap_eV": 0.75, "growth_for_these_energies": {"favours_the_defect": "most", "chemical_potentials_from_elements_at_0_K_eV": {"Li": -1.0, "Rb": -0.99}, "in_equilibrium_with": ["the phases into which the crystal would decompose, in its place", "solid Li₂HfS₃ from Alexandria", "solid Rb₂HfS₃ from Alexandria"]}, "unpaired_electrons": {"+1": 1, "0": 0}, "capture_of_a_carrier": {"charge_before": 1, "captures": "electron", "zero_phonon_line_eV": 2.31, "relaxation_energy_eV": 1.11, "mean_phonon_energy_meV": 25, "huang_rhys_factor": 44.4, "classical_barrier_to_nonradiative_capture_eV": 0.32, "emission_peak_if_radiative_eV": 1.2, "emission_width_at_300_K_eV": 0.59}}, "ground_state": {"method": "r²SCAN", "program": "our DFT code", "energy_above_hull_meV_per_atom": 6, "magnetic_order": "none"}, "notes_on_the_results": {"notes": ["Aligned by the mean electrostatic potential, HSE06's valence-band top lies 0.34 eV below r²SCAN's, and its conduction-band bottom 0.21 eV above r²SCAN's, whose gap is 1.96 eV with the supercell's settings. These values leave out spin–orbit coupling, which narrows the ground state's gap by 0.02 eV. Unless it is said below, a deep level stays put while those edges move, so its depth changes by that edge's shift.", "At the level (+1/0) the hole is localised on a pair of S that were 3.45 Å apart. Its energy is taken from the orbital that it empties, in the distorted cell with that orbital filled, since r²SCAN would spread it out, and moves with the valence-band top from r²SCAN to HSE06.", "At a charge of 0, it has 4 S at 2.38 to 3.47 Å, 1 Li at 2.86 Å and 2 Rb at 3.94 Å, where Rb had 8 S at 3.33 to 3.51 Å, 2 Li at 3.70 Å and 2 Rb at 3.79 Å (of which 2 Li are now 4.93 Å away and 4 S are now 4.29 to 4.82 Å away), and lies 1.5 Å off the site. At a charge of +1 the defect has the localised hole. It is shared by two S, which close from 3.45 to 3.01 Å and hold 40% and 37% of its orbital.", "At a charge of +2 it or the atoms near it can rearrange, but the best such structure that was found misses being stable by 0.23 eV where it comes nearest: it has 3 S at 2.45 to 2.52 Å and 2 Li at 3.72 Å, where Rb had 8 S at 3.33 to 3.51 Å, 2 Li at 3.70 Å and 2 Rb at 3.79 Å (of which 2 Rb are now 4.10 Å away and 5 S are now 3.78 to 5.38 Å away), and lies 1.9 Å off the site, and 2 S atoms have moved 0.8 Å towards the defect's site, and two S have formed a bond of 2.15 Å.", "These energies put the crystal 6 meV per atom above its competing phases of other formulas, which is within the functional's error, so it is taken as level with them, which narrows the chemical potentials' range or fixes them.", "At a charge of +1 the defect can capture an electron from the conduction-band bottom, which frees 2.31 eV. The atoms then move, by 5.8 amu^½ Å in mass-weighted distance, and give 1.11 eV to phonons, so the emission peaks at 1.20 eV. Of that relaxation, 0.26 eV is the correction for the cell's size, mostly for the ions' polarisation beyond it. The motion and its forces are only those within the cell. By the forces that set off that motion, the phonons' mean energy is 25 meV, and so the Huang–Rhys factor is 44. That makes the band 0.39 eV wide at half its height in the cold, and 0.59 eV at 300 K. The two states' parabolas cross 0.32 eV up, which is the classical barrier to capture without light. Any error in HSE06's gap passes into these energies. Stiff modes rule the phonons' mean energy, so the Huang–Rhys factor is a lower bound. In our tests in GaN, this method's emission peaks were 0.15 to 0.9 eV too low.", "Another form of this crystal is 2 meV per atom lower, so this one may be unstable to a distortion that this supercell can't hold."]}, "run_times": {"this_property": ["Our DFT code, r²SCAN single point (12 atoms, 48 k-points): 9 s on 4 vCPUs (AMD EPYC).", "Our DFT code, HSE06 single point with band energies (12 atoms, 48 k-points, bands at 3 k-points): 77 s on 16 vCPUs (AMD EPYC).", "Our DFT code, r²SCAN single point with band energies (12 atoms, 80 k-points, bands at 4 k-points): 11 s on 4 vCPUs (AMD EPYC).", "Our DFT code, r²SCAN DFPT Γ-point phonons, permittivity and Born charges with their ground state (12 atoms, 81 k-points, 375-point k-mesh for the density and further k-points of its own for the field's response): 87 s on 16 vCPUs (AMD EPYC).", "pydefect, finite-size charge corrections, 28 runs: 2 to 5 s each on 4 vCPUs (Intel Xeon), summing to 78 s.", "Its runs, timed or not, include those on the perfect crystal, and any on an element, but not those behind its hull of competing phases."]}}